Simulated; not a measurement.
{"defect": "a vacancy of O", "passivant": "NH", "place": "0.4 Å into the amorphous Al₂O₃ from interface 1, amorphous In₃GaZn₂O₈ under amorphous Al₂O₃", "stack": "amorphous Al₂O₃ on amorphous In₃GaZn₂O₈", "series": ["the passivants of one O vacancy (at O134, a vacancy of O) in a stack of amorphous Al₂O₃ on amorphous In₃GaZn₂O₈, by the passivant", "NH, at the vacancy that O134 leaves in a stack of amorphous Al₂O₃ on amorphous InGa₃Zn₂O₈, and in stacks made from the same glass, by the channel's share of In among In and Ga"], "model": "The clean cell has 270 atoms and is 11.0 × 11.0 Å in the plane. It repeats 15 Å of amorphous In₃GaZn₂O₈ and 12 Å of amorphous Al₂O₃, with no vacuum. The periodic stack has 15 Å of amorphous In₃GaZn₂O₈ and 12 Å of amorphous Al₂O₃, with two abrupt interfaces and no hydrogen. Both glasses were melted and quenched together, with walls to keep their cations from mixing, on the learned potential NEP89, and then annealed on the learned potential PET-MAD, while a restraint kept the layers from polarising along the normal. This one was chosen from 8 that r²SCAN relaxed, by their energies, gaps, built-in fields and odd coordinations. It was quenched as InGaZnO₄, and In then replaced half of the Ga, evenly in depth and on the sites with more neighbours. r²SCAN aged it by keeping whichever of 882 local disturbances lowered it, and relaxed its atoms and its period at a fixed area. The glass rearranged on that replacement, with atoms moving by up to 2.1 Å, so a site may have other neighbours than in the InGaZnO₄ stack. It is one model of many possible local structures.", "method": "Plane-wave PAW DFT in our DFT code, with waves that fade out about a cutoff of 510 eV and end at 561, the one k-point (¼, ¼, ¼) and 0.01 eV of Gaussian smearing. The meta-GGA r²SCAN and the screened hybrid HSE06 each relaxed all the atoms, at a fixed lattice. The learned potential PET-MAD, which knows no charge, relaxed 52 starts of the bare defect and 86 with the passivant, and proposed their forms. Rough neutral single points, and then the relaxed states' orbitals, suggested which charges could be stable with the Fermi level between about -0.1 and 3.9 eV on HSE06's scale below. No charge past ±4 was tried, nor past ±2 in a cell that differs from the clean one only by an O atom or an added H. This case is an exception, as its search went on to +6. r²SCAN relaxed the likeliest forms, and any that were built by rule, with the charge +2, +1 or 0 when bare and +6, +5, +4, +3, +2 or 0 with the passivant. In each charge that the bare defect or the passivated one held, it also relaxed any new form among the lowest two that another learned potential found from those forms and 32 or more distortions. For the bare and the passivated defect that search had two rounds, whose starts and forms are counted together, repeats included. The second had more and other distortions, and handed up to twice as many forms to r²SCAN. There were also starts with the guest bonded to nearby O atoms, as nitrite, sulfite or selenite, and with any H of its own as a proton beside it. In the end, in the model of the images, one Gaussian and its dipole were replaced, unless that gave a lower energy, by three Gaussian charges of either sign, at the defect's centre and 4 Å above and below it, which add up to its own and are fitted to the far atoms' potential. The forms were then ranked again. HSE06 relaxed the lowest of them, and further starts. Each charge's lowest state was then solved again with a free spin and a search for lower electronic states. A charge counts only if it stays at the defect, and its periodic images are removed by this study's own solution of Komsa and Pasquarello's model for layered dielectrics. The single points are only of the charges that HSE06 holds. So small a cell can't show a shallow level. A layer's band edges are calculated apart, in the same functional on a k-mesh, and lined up by the potential at its inner atoms. They are the bulk material's, and lack a thin layer's confinement, though a monolayer's are those of the lone sheet. A crystal's have r²SCAN's shift from spin–orbit coupling, which nothing else has, and a glass's lie in the tails of its bands. No energy has vibrations or temperature.", "known_errors": "Against 10 measured activation energies of H₂'s reaction with dangling bonds and of the H's loss, with zero-point terms, HSE06 was 0.35 eV off on average (16% of their size). That missed our marks, but beat predicting no change between like cases. The others' mean misses were: HISS 0.36 eV (17%), r²SCAN 0.39 eV (18%). At the Si and Ge of a channel, its barriers counted from H₂ in the gas were on average 0.33 eV too low (21%), and its energies to free an H atom 0.48 eV too high (18%). Some of the measured barriers count from H₂ dissolved in the oxide, which could move that first error by 0.1 eV (6%) either way. Those are all in Si, SiGe, SiC or SiO₂, and no other material's, passivant's or step's energy was checked. r²SCAN's anharmonic X–H stretches were on average 2.6% from 12 measured ones, some of them on free surfaces. That failed our check, as it did no better between like cases than predicting no change. Against 10 measured levels of dangling bonds at Si and SiC under SiO₂, HSE06 was 0.58 eV off on average (28% of the gap). That failed our check, as it did no better between like cases than predicting no change. On Si its +1/0 levels were on average 0.31 eV too low (28%), and its 0/−1 levels 0.13 eV too high (12%). On SiC those of a C adatom over a second-layer C, which may not be the measured centre, were 2.01 eV too high (62%). Against 46 measured levels of main-group defects in bulk crystals, placed in the middle of such stacks' channels, HSE06 gave a value for 43, and was 0.13 eV off on average (7% of the gap). That missed our marks, but beat predicting no change between like cases. Against 24 measured levels of transition metals placed likewise, HSE06 was 0.18 eV off on average (13% of the gap). That passed our check. Against 9 measured levels in insulators, which are less surely assigned, HSE06 gave a value for 7, and was 0.54 eV off on average (8% of the insulator's calculated gap), mostly too low. That missed our marks, but beat predicting no change between like cases. Against 36 measured valence offsets at insulators, HSE06 was 0.73 eV off on average (36% of their size), mostly too low. That missed our marks, but beat predicting no change between like cases. HSE06's isotropic hyperfine couplings were a median of 22% from 9 measured ones. That missed our marks, but beat predicting no change between like cases. A 4×4 k-mesh moved r²SCAN's formation energies of seven defects by up to 0.03 eV (about 1%) in a stack on Si that is 12 Å wide, and a Si vacancy's by 0.18 eV (about 5%) in one of 11 Å. The search for forms had one round unless the method says two, and it can miss a lower one, above all in a glass. After one round, a harder search put some charge over 0.1 eV lower in r²SCAN in 18 of 70 random defects, by 0.55 eV on average (19% of those formation energies) and up to 1.3. After two, a third round did so in 8 of 50 others, by 0.47 eV on average (23% of those formation energies) and up to 1.0. A state with fewer than two unpaired electrons had our DFT code's light search for lower electronic states, and its standard one lowered none of 180 such states. In 139 defects, VASP's r²SCAN levels on the same structures differed by 0.02 eV on average (0.8% of the first layer's HSE06 gap). In 73 cases drawn at random, a wider search from another seed found a passivated form over 0.1 eV lower in r²SCAN for 21, by up to 3.44 eV (74% of its binding energy). In 69 cases, VASP's r²SCAN binding energy on the same structures differed by 0.03 eV on average (0.5%).", "notes": ["In HSE06's charge +6 the group has come apart, as H272 has left it.", "In HSE06's charge +6 the passivant has left the vacancy's neighbours, and bonds only to O112 and O84. That charge's energies and levels are those of the open vacancy with the passivant beside it.", "In HSE06's charge +5 the group has come apart, as H272 has left it.", "In HSE06's charge +5 the passivant has left the vacancy's neighbours, and bonds only to O112. That charge's energies and levels are those of the open vacancy with the passivant beside it.", "In HSE06's charge +4 the group has come apart, as H272 has left it.", "In HSE06's charge +3 the group has come apart, as H272 has left it.", "In HSE06's charge +2 the group has come apart, as H272 has left it.", "In HSE06 the valence band of amorphous Al₂O₃ reaches into the gap of amorphous In₃GaZn₂O₈, to 0.15 eV, so a level or a Fermi level under that lies in that band.", "Bare: No vacancy was annealed. An ionic glass can close up around an ionised one, so charge +2 may reach lower forms, which would raise its levels. In two bulk cells of amorphous IGZO, anneals gained 0.5 to 0.9 eV, though much of that may have been the glass's own ageing.", "Bare: The defect may have further levels in its own layer's wider gap, since a charge whose orbital lies in the bands of amorphous In₃GaZn₂O₈ can't be kept on it here.", "Bare: At a level outside the gap of amorphous In₃GaZn₂O₈, one of the two charges would in time give its carrier to those bands. It stays at the defect here, since this thin cell's gap is wider or its own atoms hold it.", "With the passivant: In HSE06 these atoms have left their sites in the clean stack, by up to 2.6 Å: in charge +6 and +5, Al179; in charge +4, N271 and Al179. The energies and levels of such a charge include that rearrangement.", "With the passivant: In HSE06 the far atoms' potential fits the model of charge +6 poorly, so its correction is less sure.", "With the passivant: The defect may have further levels in its own layer's wider gap, since a charge whose orbital lies in the bands of amorphous In₃GaZn₂O₈ can't be kept on it here.", "With the passivant: A level within about 1 eV of an edge of amorphous Al₂O₃ may be that of a carrier which the glass traps by itself, beside the defect.", "With the passivant: In charge +6 it lies 1.0 Å into the amorphous In₃GaZn₂O₈ from interface 1, amorphous In₃GaZn₂O₈ under amorphous Al₂O₃.", "With the passivant: In charge +5 it lies 1.0 Å into the amorphous In₃GaZn₂O₈ from interface 1, amorphous In₃GaZn₂O₈ under amorphous Al₂O₃.", "With the passivant: In charge +4 it lies 1.3 Å into the amorphous In₃GaZn₂O₈ from interface 1, amorphous In₃GaZn₂O₈ under amorphous Al₂O₃.", "With the passivant: In charge +3 it lies 1.9 Å into the amorphous Al₂O₃ from interface 1, amorphous In₃GaZn₂O₈ under amorphous Al₂O₃.", "With the passivant: In charge +2 it lies 2.2 Å into the amorphous Al₂O₃ from interface 1, amorphous In₃GaZn₂O₈ under amorphous Al₂O₃.", "Bare: In a separate study of the same states, a cell of twice the area moved HSE06's level +2/+1 by -0.23 eV (10% of the gap). So the levels aren't converged to better than that."], "conventions": "Edges, levels and orbitals count from each functional's own valence edge of amorphous In₃GaZn₂O₈, where that layer comes nearest to the bare defect. A built-in field makes that edge vary with depth, which moves any energy that changes the charge. A binding energy is what it takes to remove the passivant, and a reaction energy is negative where passivation gives energy off. An energy at an edge or at mid-gap has the Fermi level there in amorphous In₃GaZn₂O₈, and each defect in its lowest held charge. Atoms keep their numbers in the clean stack, added ones follow those, and z runs across the layers. Each near atom is at its periodic image nearest the defect, so a bond may cross the cell's edge. An IAO charge is an atom's charge in our DFT code's intrinsic atomic orbitals.", "band_edges_eV": {"HSE06": {"amorphous In₃GaZn₂O₈": {"valence": 0.0, "conduction": 2.26}, "amorphous Al₂O₃": {"valence": 0.15, "conduction": 5.59}}, "HISS": {"amorphous In₃GaZn₂O₈": {"valence": 0.0, "conduction": 3.19}, "amorphous Al₂O₃": {"valence": 0.07, "conduction": 6.57}}, "TASK": {"amorphous In₃GaZn₂O₈": {"valence": 0.0, "conduction": 2.07}, "amorphous Al₂O₃": {"valence": 0.04, "conduction": 6.15}}, "r²SCAN": {"amorphous In₃GaZn₂O₈": {"valence": 0.0, "conduction": 1.18}, "amorphous Al₂O₃": {"valence": 0.14, "conduction": 4.51}}}, "binding_energy_eV": {"against a free NH radical": {"with both in charge +2": {"HSE06": 0.43, "HISS": 0.33, "r²SCAN": 0.45}, "with both in charge 0": {"HSE06": 6.07, "HISS": 6.31, "r²SCAN": 6.3}, "at the valence edge": {"HSE06": 4.65, "HISS": 6.48, "r²SCAN": 0.88}, "at mid-gap": {"HSE06": 0.48, "HISS": 0.47}, "at the conduction edge": {"HSE06": 2.74, "HISS": 3.66}}}, "reaction_energy_at_mid-gap_eV": {"exchanging atoms with N₂ molecules and H₂ molecules": {"HSE06": 2.99, "HISS": 2.84}, "from NH₃, giving off H₂": {"HSE06": 4.1, "HISS": 4.06, "r²SCAN": 3.08}}, "effect on the gap of amorphous In₃GaZn₂O₈": {"bare, it has the charge +2 across the gap, as a fixed charge or an ionised donor; with the passivant, it has a deep level in the gap, but in charge +6 and +5 the passivant has left the vacancy, though the search didn't reach charge +8, which may be lower": ["HSE06", "HISS"], "bare, it has the charge +2 across the gap, as a fixed charge or an ionised donor; with the passivant, it has a deep level in the gap, but in charge +5 the passivant has left the vacancy, though the search didn't reach charge +8, which may be lower": ["TASK", "r²SCAN"]}, "lowest_held_charges_as_the_Fermi_level_rises_through_that_gap": {"bare": {"HSE06": ["+2"], "HISS": ["+2"], "TASK": ["+2"], "r²SCAN": ["+2"]}, "passivated": {"HSE06": ["+6", "+5", "+4", "0"], "HISS": ["+6", "+5", "+4", "0"], "TASK": ["+5", "0"], "r²SCAN": ["+5", "+4", "0"]}}, "charge_transition_levels_eV": {"bare": {"+2/0": {"HSE06": 3.93, "HISS": 4.51, "TASK": 3.31, "r²SCAN": 3.06}, "+1/0, which are never the lowest together in HSE06": {"HSE06": 2.8, "HISS": 3.42, "TASK": 2.06}}, "passivated": {"+6/+5": {"HSE06": 0.9, "HISS": 1.32, "TASK": -0.34, "r²SCAN": -0.1}, "+5/+4": {"HSE06": 1.04, "HISS": 1.51, "TASK": 0.09, "r²SCAN": 0.09}, "+4/+3, which are never the lowest together in HSE06": {"HSE06": 1.35, "HISS": 1.92, "TASK": 0.34, "r²SCAN": 0.24}, "+4/0": {"HSE06": 1.12, "HISS": 1.59, "TASK": 0.03, "r²SCAN": 0.15}, "+3/+2, which are never the lowest together in HSE06": {"HSE06": 0.93, "HISS": 1.4, "TASK": 0.12, "r²SCAN": 0.11}, "+2/0, which are never the lowest together in HSE06": {"HSE06": 1.11, "HISS": 1.52, "TASK": -0.16, "r²SCAN": 0.13}}}, "agreement_of_the_functionals": {"spread_of_the_binding_energy_at_mid-gap": "0.90 eV, or 188% of HSE06's binding energy", "all_give_the_reaction_with_the_elements_one_sign": true}, "bare_at_mid-gap_in_HSE06": [{"charge": "+2", "net_spin_moment_mu_B": 0, "atoms": [{"atom": "Al149", "bonds_angstrom": {"O204": 1.699, "O105": 1.704, "O130": 1.744, "O246": 1.783}, "bond_angles_degrees": [99.4, 103.0, 107.1, 111.5, 113.5, 120.9], "iao_charge": 1.29, "iao_charge_in_the_clean_stack": 1.31}, {"atom": "Al182", "bonds_angstrom": {"O210": 1.758, "O113": 1.819, "O62": 1.842, "O115": 1.908, "O98": 2.135}, "iao_charge": 1.36, "iao_charge_in_the_clean_stack": 1.36}, {"atom": "Al179", "bonds_angstrom": {"O112": 1.733, "O216": 1.786, "O106": 1.79, "O62": 1.791}, "bond_angles_degrees": [92.5, 99.2, 105.7, 115.9, 117.2, 124.3], "iao_charge": 1.29, "iao_charge_in_the_clean_stack": 1.27}, {"atom": "In40", "bonds_angstrom": {"O78": 2.043, "O90": 2.06, "O130": 2.098, "O103": 2.116, "O246": 2.345}, "iao_charge": 1.25, "iao_charge_in_the_clean_stack": 1.28}, {"atom": "O105", "bonds_angstrom": {"Al149": 1.704, "Al169": 1.743, "Al153": 1.956}, "bond_angles_degrees": [94.7, 120.9, 143.8], "iao_charge": -0.92, "iao_charge_in_the_clean_stack": -0.91}, {"atom": "Zn47", "bonds_angstrom": {"O246": 1.947, "O216": 1.973, "O226": 1.999, "O268": 2.119}, "bond_angles_degrees": [76.8, 95.6, 103.7, 111.8, 131.5, 141.3], "iao_charge": 1.55, "iao_charge_in_the_clean_stack": 1.53}, {"atom": "O240", "bonds_angstrom": {"Al164": 1.753, "Al153": 1.823, "Al172": 1.916}, "bond_angles_degrees": [96.2, 125.2, 126.4], "iao_charge": -0.91, "iao_charge_in_the_clean_stack": -0.94}], "distances_across_the_defect_angstrom": {"Al182–Al179": 3.41, "Al149–Al179": 4.9, "Al149–Al182": 5.16}, "new_bonds_angstrom": {"Ga18–O129": 2.12, "Zn47–O268": 2.12, "O98–Al182": 2.14, "O105–Al153": 1.96, "O115–Al182": 1.91, "Al149–O246": 1.78}, "broken_bonds_angstrom": {"In40–O105": 3.56, "Zn47–O240": 3.02}, "largest_move_of_a_host_atom_angstrom": {"within 5 Å": 1.26, "beyond": 0.75}, "included_correction_for_periodic_images_eV": 0.23}], "passivated_in_HSE06": [{"charge": "+6", "net_spin_moment_mu_B": 0, "atoms": [{"atom": "N271", "bonds_angstrom": {"O112": 1.2, "O84": 1.311}, "bond_angles_degrees": [111.2], "iao_charge": 0.36}, {"atom": "H272", "bonds_angstrom": {"O106": 0.963}, "iao_charge": 0.41}, {"atom": "In14", "bonds_angstrom": {"O264": 2.001, "O138": 2.035, "O260": 2.145, "O115": 2.271, "O225": 2.412}, "iao_charge": 1.28, "iao_charge_in_the_clean_stack": 1.23}, {"atom": "O84", "bonds_angstrom": {"N271": 1.311, "Zn59": 1.996, "Ga7": 2.127}, "bond_angles_degrees": [101.1, 116.3, 135.9], "iao_charge": -0.5, "iao_charge_in_the_clean_stack": -0.94}, {"atom": "In21", "bonds_angstrom": {"O110": 2.059, "O203": 2.103, "O265": 2.17, "O67": 2.17, "O237": 2.196}, "iao_charge": 1.24, "iao_charge_in_the_clean_stack": 1.2}, {"atom": "O72", "bonds_angstrom": {"Ga2": 1.864, "Ga1": 1.881, "In39": 2.237}, "bond_angles_degrees": [94.6, 113.7, 120.5], "iao_charge": -0.78, "iao_charge_in_the_clean_stack": -0.79}, {"atom": "In23", "bonds_angstrom": {"O227": 1.998, "O95": 2.055, "O140": 2.119, "O232": 2.195, "O238": 2.254}, "iao_charge": 1.18, "iao_charge_in_the_clean_stack": 1.18}, {"atom": "O258", "bonds_angstrom": {"Zn50": 1.971, "In6": 2.05, "In13": 2.162}, "bond_angles_degrees": [93.3, 94.0, 121.9], "iao_charge": -0.96, "iao_charge_in_the_clean_stack": -0.96}], "new_bonds_angstrom": {"Ga11–O264": 1.92, "In14–O225": 2.41, "In23–O238": 2.25, "In30–O127": 2.25, "In31–O218": 2.05, "In39–O72": 2.24, "Zn44–O104": 1.99, "Zn59–O138": 1.99, "O73–Al151": 1.91, "O84–N271": 1.31, "O101–Al179": 2.16, "O105–Al153": 2.0, "O106–H272": 0.96, "O112–N271": 1.2, "O115–Al182": 1.89, "O139–Al141": 2.1, "Al149–O246": 1.79, "Al178–O199": 1.89, "Al179–O205": 1.93, "Al179–O215": 1.94}, "broken_bonds_angstrom": {"In14–O84": 3.08, "In21–O72": 2.87, "In23–O258": 2.65, "In30–O218": 3.12, "In31–O112": 3.25, "In40–O105": 3.61, "Zn44–O264": 3.1, "O112–Al179": 3.71, "Al141–O219": 2.59, "Al150–O199": 3.19, "Al151–O233": 2.55, "Al176–O228": 2.88}, "largest_move_of_a_host_atom_angstrom": {"within 5 Å": 1.76, "beyond": 0.88}, "localised_orbitals": [{"eV": 2.35, "spin": "both", "filling": 0.0, "share_on_the_near_atoms": 0.89, "largest_shares": {"N271": 0.45, "O112": 0.26, "O84": 0.12}}], "included_correction_for_periodic_images_eV": 2.53}, {"charge": "+5", "net_spin_moment_mu_B": 1, "atoms": [{"atom": "N271", "bonds_angstrom": {"O112": 1.142}, "iao_charge": 0.17}, {"atom": "H272", "bonds_angstrom": {"O106": 0.964}, "iao_charge": 0.4}, {"atom": "O112", "bonds_angstrom": {"N271": 1.142}, "iao_charge": -0.1, "iao_charge_in_the_clean_stack": -1.02}, {"atom": "In23", "bonds_angstrom": {"O227": 1.999, "O95": 2.055, "O140": 2.116, "O232": 2.208, "O238": 2.27}, "iao_charge": 1.18, "iao_charge_in_the_clean_stack": 1.18}, {"atom": "O258", "bonds_angstrom": {"Zn50": 1.973, "In6": 2.062, "In13": 2.164}, "bond_angles_degrees": [92.8, 93.8, 121.7], "iao_charge": -0.96, "iao_charge_in_the_clean_stack": -0.96}, {"atom": "In30", "bonds_angstrom": {"O242": 2.023, "O140": 2.116, "O206": 2.18, "O78": 2.213, "O127": 2.273}, "iao_charge": 1.2, "iao_charge_in_the_clean_stack": 1.2}, {"atom": "O218", "bonds_angstrom": {"Zn53": 1.864, "In39": 2.009, "In31": 2.045}, "bond_angles_degrees": [102.1, 116.9, 130.7], "iao_charge": -0.97, "iao_charge_in_the_clean_stack": -0.99}, {"atom": "In31", "bonds_angstrom": {"O218": 2.045, "O130": 2.098, "O70": 2.103, "O117": 2.254, "O206": 2.289}, "iao_charge": 1.22, "iao_charge_in_the_clean_stack": 1.25}], "new_bonds_angstrom": {"Ga11–O264": 1.92, "In23–O238": 2.27, "In30–O127": 2.27, "In31–O218": 2.05, "Zn44–O104": 2.03, "Zn59–O138": 2.03, "O73–Al151": 1.92, "O101–Al179": 2.18, "O105–Al153": 2.01, "O106–H272": 0.96, "O112–N271": 1.14, "O115–Al182": 1.89, "O139–Al141": 2.11, "Al149–O246": 1.79, "Al178–O199": 1.93, "Al179–O205": 1.94, "Al179–O215": 1.91}, "broken_bonds_angstrom": {"In23–O258": 2.62, "In30–O218": 3.05, "In31–O112": 3.2, "In40–O105": 3.58, "Zn44–O264": 3.12, "Zn59–O112": 2.38, "O112–Al179": 3.79, "Al141–O219": 2.56, "Al150–O199": 3.13, "Al151–O233": 2.54, "Al176–O228": 2.81}, "largest_move_of_a_host_atom_angstrom": {"within 5 Å": 1.78, "beyond": 0.85}, "hirshfeld_spins": {"N271": 0.58, "O112": 0.32}, "hyperfine_couplings_MHz": [{"atom": "O112", "isotope": "O-17", "isotropic": -25.1, "principal_values": [-151.4, 33.9, 42.2]}, {"atom": "N271", "isotope": "N-14", "isotropic": 17.0, "principal_values": [-22.4, -20.2, 93.6]}, {"atom": "H272", "isotope": "H-1", "isotropic": -4.0, "principal_values": [-13.7, -11.7, 13.4]}, {"atom": "O106", "isotope": "O-17", "isotropic": -5.7, "principal_values": [-9.9, -3.7, -3.6]}], "localised_orbitals": [{"eV": -0.89, "spin": "up", "filling": 1.0, "share_on_the_near_atoms": 0.81, "largest_shares": {"N271": 0.42, "O112": 0.28}}, {"eV": 2.12, "spin": "up", "filling": 0.0, "share_on_the_near_atoms": 0.42, "largest_shares": {"N271": 0.2, "O112": 0.13}}, {"eV": 2.22, "spin": "up", "filling": 0.0, "share_on_the_near_atoms": 0.63, "largest_shares": {"N271": 0.35, "O112": 0.21}}, {"eV": 2.6, "spin": "down", "filling": 0.0, "share_on_the_near_atoms": 0.92, "largest_shares": {"N271": 0.53, "O112": 0.3}}], "included_correction_for_periodic_images_eV": 1.94}, {"charge": "+4", "net_spin_moment_mu_B": 2, "atoms": [{"atom": "N271", "bonds_angstrom": {"O112": 1.226, "In31": 2.293}, "bond_angles_degrees": [122.9], "iao_charge": -0.15}, {"atom": "H272", "bonds_angstrom": {"O106": 0.992}, "iao_charge": 0.38}, {"atom": "O112", "bonds_angstrom": {"N271": 1.226, "Zn59": 2.107}, "bond_angles_degrees": [129.4], "iao_charge": -0.36, "iao_charge_in_the_clean_stack": -1.02}, {"atom": "In30", "bonds_angstrom": {"O242": 2.019, "O140": 2.128, "O206": 2.165, "O78": 2.186, "O127": 2.388}, "iao_charge": 1.19, "iao_charge_in_the_clean_stack": 1.2}, {"atom": "O218", "bonds_angstrom": {"Zn53": 1.873, "In39": 2.028, "In31": 2.114}, "bond_angles_degrees": [100.1, 111.9, 134.9], "iao_charge": -0.97, "iao_charge_in_the_clean_stack": -0.99}, {"atom": "In31", "bonds_angstrom": {"O218": 2.114, "O130": 2.128, "O70": 2.138, "O117": 2.245, "N271": 2.293, "O206": 2.339}, "iao_charge": 1.21, "iao_charge_in_the_clean_stack": 1.25}, {"atom": "In40", "bonds_angstrom": {"O78": 2.051, "O90": 2.054, "O130": 2.066, "O103": 2.085}, "bond_angles_degrees": [86.4, 91.2, 96.9, 114.4, 122.0, 148.8], "iao_charge": 1.25, "iao_charge_in_the_clean_stack": 1.28}, {"atom": "O105", "bonds_angstrom": {"Al149": 1.699, "Al169": 1.738, "Al153": 1.983}, "bond_angles_degrees": [93.3, 123.1, 143.6], "iao_charge": -0.91, "iao_charge_in_the_clean_stack": -0.91}], "new_bonds_angstrom": {"Ga11–O264": 1.94, "In23–O238": 2.31, "In30–O127": 2.39, "In31–O218": 2.11, "In31–N271": 2.29, "Zn44–O104": 2.03, "Zn59–O138": 2.18, "O73–Al151": 1.93, "O105–Al153": 1.98, "O106–H272": 0.99, "O112–N271": 1.23, "O115–Al182": 1.88, "O139–Al141": 2.13, "Al149–O246": 1.78, "Al178–O199": 1.96, "Al179–O205": 1.98, "Al179–O215": 1.92}, "broken_bonds_angstrom": {"In30–O218": 2.85, "In31–O112": 3.13, "In40–O105": 3.63, "In40–O246": 2.53, "Zn44–O264": 3.07, "O112–Al179": 3.78, "Al141–O219": 2.55, "Al150–O199": 3.13, "Al151–O233": 2.54, "Al176–O228": 2.78}, "largest_move_of_a_host_atom_angstrom": {"within 5 Å": 1.68, "beyond": 0.77}, "hirshfeld_spins": {"N271": 1.07, "O112": 0.62}, "hyperfine_couplings_MHz": [{"atom": "In31", "isotope": "In-115", "isotropic": 252.1, "principal_values": [237.7, 239.5, 279.0]}, {"atom": "O112", "isotope": "O-17", "isotropic": -30.6, "principal_values": [-68.2, -50.1, 26.5]}, {"atom": "N271", "isotope": "N-14", "isotropic": 23.9, "principal_values": [-9.5, 35.3, 46.0]}, {"atom": "H272", "isotope": "H-1", "isotropic": -3.0, "principal_values": [-17.7, -15.2, 24.0]}], "localised_orbitals": [{"eV": 0.19, "spin": "up", "filling": 1.0, "share_on_the_near_atoms": 0.95, "largest_shares": {"N271": 0.44, "O112": 0.33}}, {"eV": 0.32, "spin": "up", "filling": 1.0, "share_on_the_near_atoms": 0.96, "largest_shares": {"N271": 0.49, "O112": 0.33}}], "included_correction_for_periodic_images_eV": 1.25}, {"charge": "+3", "net_spin_moment_mu_B": 1, "atoms": [{"atom": "N271", "bonds_angstrom": {"O106": 1.356, "Al149": 1.887, "Al182": 2.007}, "bond_angles_degrees": [115.1, 118.0, 126.8], "iao_charge": -0.35}, {"atom": "H272", "bonds_angstrom": {"O239": 0.973}, "iao_charge": 0.41}, {"atom": "Ga11", "bonds_angstrom": {"O193": 1.8, "O101": 1.87, "O216": 1.893, "O264": 1.899}, "bond_angles_degrees": [82.0, 90.9, 100.1, 102.5, 144.1, 152.0], "iao_charge": 1.13, "iao_charge_in_the_clean_stack": 1.11}, {"atom": "O106", "bonds_angstrom": {"N271": 1.356, "Al179": 1.829}, "bond_angles_degrees": [101.2], "iao_charge": -0.43, "iao_charge_in_the_clean_stack": -0.85}, {"atom": "In25", "bonds_angstrom": {"O117": 2.059, "O122": 2.069, "O229": 2.138, "O225": 2.2}, "bond_angles_degrees": [85.6, 88.4, 89.4, 109.3, 131.0, 160.0], "iao_charge": 1.32, "iao_charge_in_the_clean_stack": 1.31}, {"atom": "Zn44", "bonds_angstrom": {"O193": 1.878, "O138": 1.889, "O104": 2.029, "O74": 2.086}, "bond_angles_degrees": [91.5, 91.9, 102.3, 104.7, 111.0, 142.1], "iao_charge": 1.51, "iao_charge_in_the_clean_stack": 1.52}, {"atom": "O264", "bonds_angstrom": {"Ga11": 1.899, "Al178": 1.909, "In14": 2.139}, "bond_angles_degrees": [94.0, 110.9, 149.0], "iao_charge": -0.84, "iao_charge_in_the_clean_stack": -1.0}, {"atom": "Al141", "bonds_angstrom": {"O111": 1.809, "O233": 1.826, "O211": 1.836, "O108": 1.876, "O139": 2.162}, "iao_charge": 1.31, "iao_charge_in_the_clean_stack": 1.3}], "new_bonds_angstrom": {"Ga11–O264": 1.9, "Zn44–O104": 2.03, "O73–Al151": 1.92, "O84–Al182": 2.23, "O106–N271": 1.36, "O139–Al141": 2.16, "Al149–N271": 1.89, "Al178–O199": 1.97, "Al182–N271": 2.01, "O239–H272": 0.97}, "broken_bonds_angstrom": {"Ga11–O106": 3.62, "In25–O106": 2.6, "Zn44–O264": 3.03, "Al141–O219": 2.45, "Al150–O199": 2.94, "Al151–O233": 2.58}, "largest_move_of_a_host_atom_angstrom": {"within 5 Å": 1.45, "beyond": 0.66}, "hirshfeld_spins": {"N271": 0.58, "O106": 0.24}, "hyperfine_couplings_MHz": [{"atom": "O106", "isotope": "O-17", "isotropic": -30.9, "principal_values": [-119.9, 12.1, 15.1]}, {"atom": "N271", "isotope": "N-14", "isotropic": 28.9, "principal_values": [-7.5, -5.9, 100.0]}, {"atom": "O210", "isotope": "O-17", "isotropic": -12.4, "principal_values": [-27.9, -4.8, -4.7]}, {"atom": "Al149", "isotope": "Al-27", "isotropic": -17.4, "principal_values": [-20.3, -19.4, -12.5]}], "localised_orbitals": [{"eV": 2.62, "spin": "down", "filling": 0.0, "share_on_the_near_atoms": 0.88, "largest_shares": {"N271": 0.53, "O106": 0.21}}], "included_correction_for_periodic_images_eV": 0.95}, {"charge": "+2", "net_spin_moment_mu_B": 0, "atoms": [{"atom": "N271", "bonds_angstrom": {"O106": 1.493, "Al149": 1.861, "Al182": 1.934, "Al171": 2.01}, "bond_angles_degrees": [89.5, 100.4, 110.5, 116.0, 116.5, 120.4], "iao_charge": -0.66}, {"atom": "H272", "bonds_angstrom": {"O239": 0.972}, "iao_charge": 0.41}, {"atom": "Ga11", "bonds_angstrom": {"O193": 1.807, "O101": 1.87, "O264": 1.896, "O216": 1.898}, "bond_angles_degrees": [82.1, 91.2, 100.2, 102.0, 145.7, 150.6], "iao_charge": 1.13, "iao_charge_in_the_clean_stack": 1.11}, {"atom": "O106", "bonds_angstrom": {"N271": 1.493, "Al179": 1.781, "In25": 2.319}, "bond_angles_degrees": [103.7, 109.5, 146.6], "iao_charge": -0.56, "iao_charge_in_the_clean_stack": -0.85}, {"atom": "Zn44", "bonds_angstrom": {"O138": 1.874, "O193": 1.877, "O104": 2.062, "O74": 2.083}, "bond_angles_degrees": [90.0, 91.8, 102.2, 108.1, 110.2, 141.9], "iao_charge": 1.51, "iao_charge_in_the_clean_stack": 1.52}, {"atom": "O264", "bonds_angstrom": {"Ga11": 1.896, "Al178": 1.905, "In14": 2.157}, "bond_angles_degrees": [93.9, 110.7, 151.0], "iao_charge": -0.85, "iao_charge_in_the_clean_stack": -1.0}, {"atom": "Al141", "bonds_angstrom": {"O111": 1.806, "O233": 1.824, "O211": 1.829, "O108": 1.879, "O139": 2.162}, "iao_charge": 1.31, "iao_charge_in_the_clean_stack": 1.3}, {"atom": "O219", "bonds_angstrom": {"Al145": 1.836, "Al159": 1.836, "Al150": 1.867}, "bond_angles_degrees": [96.5, 113.8, 137.0], "iao_charge": -0.88, "iao_charge_in_the_clean_stack": -0.88}], "new_bonds_angstrom": {"Ga11–O264": 1.9, "Zn44–O104": 2.06, "O73–Al151": 1.93, "O106–N271": 1.49, "O139–Al141": 2.16, "Al149–N271": 1.86, "Al171–N271": 2.01, "Al178–O199": 2.01, "Al182–N271": 1.93, "O239–H272": 0.97}, "broken_bonds_angstrom": {"Ga11–O106": 3.42, "Zn44–O264": 3.0, "Al141–O219": 2.44, "Al150–O199": 2.89, "Al151–O233": 2.56}, "largest_move_of_a_host_atom_angstrom": {"within 5 Å": 1.27, "beyond": 0.62}, "localised_orbitals": [{"eV": -0.3, "spin": "both", "filling": 1.0, "share_on_the_near_atoms": 0.71, "largest_shares": {"N271": 0.29, "O106": 0.25, "O210": 0.06}}], "included_correction_for_periodic_images_eV": 0.44}, {"charge": "0", "net_spin_moment_mu_B": 0, "atoms": [{"atom": "N271", "bonds_angstrom": {"H272": 1.015, "Al149": 1.833, "Al182": 1.867, "Al179": 2.041}, "bond_angles_degrees": [91.9, 96.2, 97.5, 112.3, 124.5, 131.3], "iao_charge": -1.01}, {"atom": "H272", "bonds_angstrom": {"N271": 1.015}, "iao_charge": 0.26}], "new_bonds_angstrom": {"Al149–N271": 1.83, "Al179–N271": 2.04, "Al182–N271": 1.87, "N271–H272": 1.02}, "largest_move_of_a_host_atom_angstrom": {"within 5 Å": 0.18, "beyond": 0.09}, "included_correction_for_periodic_images_eV": 0.0, "near_atoms_angstrom": {"H272": [0.02, -0.43, 0.27], "N271": [-0.02, 0.43, -0.27], "Al149": [1.59, 0.23, -1.14], "Al182": [-0.47, 1.91, 0.78], "Al179": [-1.94, 0.22, -0.92], "Al171": [0.35, -0.46, 2.39], "O106": [-1.77, -1.62, -0.73], "O229": [0.9, -1.89, 1.47], "O210": [-0.55, 1.11, 2.37], "O62": [-2.19, 1.71, 0.2], "O204": [2.54, -1.09, -0.45], "O82": [2.22, 0.26, 1.98], "In25": [-0.35, -2.98, 0.03], "O112": [-1.58, 0.53, -2.63], "O130": [1.46, -0.05, -2.85], "O117": [0.58, -2.59, -1.84], "O105": [2.44, 1.72, -1.27], "O205": [-1.4, -1.13, 2.77], "O113": [0.75, 3.22, 0.69]}}], "hydrogen's_vibrations_in_r²SCAN": {"charge": "0", "stretches_with_only_that_bond's_atoms_moving_per_cm": [{"bond": "N271–H272", "length_angstrom": 1.018, "with_H": {"harmonic": 3422, "anharmonic_fundamental": 3251}, "with_D": {"harmonic": 2500, "anharmonic_fundamental": 2409}}]}, "higher_forms_with_the_passivant": {"charge +6": {"r²SCAN": [{"eV_higher": 0.61, "net_spin_moment_mu_B": 0, "new_bonds_angstrom": {"Ga11–O264": 1.94, "In30–O127": 2.27, "In31–O218": 2.05, "Zn44–O104": 2.02, "Zn59–O138": 1.99, "O73–Al151": 1.91, "O105–Al153": 1.95, "O106–H272": 0.97, "O112–N271": 1.12, "O115–Al182": 1.88, "O139–Al141": 2.12, "Al149–O246": 1.79, "Al178–O199": 1.92, "Al179–O205": 1.94, "Al179–O215": 2.01, "Al192–O230": 1.97}, "broken_bonds_angstrom": {"In30–O218": 3.06, "In31–O112": 3.24, "In40–O105": 3.56, "Zn44–O264": 3.14, "Zn59–O112": 2.75, "O62–Al192": 3.14, "O112–Al179": 3.23, "Al141–O219": 2.55, "Al150–O199": 3.22, "Al151–O233": 2.5, "Al176–O228": 2.92, "Al180–O230": 2.52}}]}, "charge +4": {"r²SCAN": [{"eV_higher": 0.46, "net_spin_moment_mu_B": 0, "new_bonds_angstrom": {"Ga11–O264": 1.89, "Zn44–O104": 2.01, "O73–Al151": 1.92, "O84–Al182": 2.06, "O106–N271": 1.3, "O115–Al182": 2.14, "O139–Al141": 2.13, "Al149–O246": 1.8, "Al171–N271": 2.03, "Al178–O199": 1.94, "Al182–N271": 2.18, "O239–H272": 0.97}, "broken_bonds_angstrom": {"Ga11–O106": 3.58, "In25–O106": 2.61, "In40–O246": 2.65, "Zn44–O264": 3.08, "Al141–O219": 2.49, "Al150–O199": 3.02, "Al151–O233": 2.57}}, {"eV_higher": 0.75, "net_spin_moment_mu_B": 0, "new_bonds_angstrom": {"Ga11–O264": 1.94, "In30–O127": 2.37, "In31–O218": 2.09, "In31–N271": 2.21, "Zn44–O104": 2.03, "Zn59–O138": 2.11, "O73–Al151": 1.93, "O101–Al179": 2.29, "O105–Al153": 1.97, "O106–H272": 1.02, "O112–N271": 1.21, "O115–Al182": 1.89, "O139–Al141": 2.13, "Al149–O246": 1.79, "Al178–O199": 1.95, "Al179–O205": 1.98, "Al179–O215": 1.91}, "broken_bonds_angstrom": {"In30–O218": 2.86, "In31–O112": 2.94, "In40–O105": 3.62, "In40–O246": 2.53, "Zn44–O264": 3.06, "O112–Al179": 4.12, "Al141–O219": 2.54, "Al150–O199": 3.12, "Al151–O233": 2.55, "Al176–O228": 2.78}}]}, "charge +3": {"r²SCAN": [{"eV_higher": 0.3, "net_spin_moment_mu_B": 1, "new_bonds_angstrom": {"Ga11–O264": 1.89, "Zn44–O104": 2.04, "O73–Al151": 1.93, "O106–N271": 1.38, "O139–Al141": 2.13, "Al149–O246": 1.81, "Al171–N271": 1.97, "Al178–O199": 1.98, "Al182–N271": 2.01, "O239–H272": 0.98}, "broken_bonds_angstrom": {"Ga11–O106": 3.45, "In40–O246": 2.66, "Zn44–O264": 3.02, "Al141–O219": 2.46, "Al150–O199": 2.92, "Al151–O233": 2.56}}]}, "charge 0": {"r²SCAN": [{"eV_higher": 0.27, "net_spin_moment_mu_B": 0, "new_bonds_angstrom": {"O98–Al182": 2.24, "O115–Al182": 1.87, "Al149–N271": 1.87, "Al156–O210": 2.17, "Al171–N271": 2.01, "Al179–N271": 1.97, "N271–H272": 1.02}}, {"eV_higher": 0.46, "net_spin_moment_mu_B": 0, "new_bonds_angstrom": {"Al149–O246": 1.79, "Al171–N271": 1.97, "Al179–N271": 1.95, "Al182–N271": 1.86, "N271–H272": 1.01}, "broken_bonds_angstrom": {"In40–O246": 2.55}}, {"eV_higher": 0.53, "net_spin_moment_mu_B": 0, "new_bonds_angstrom": {"Al149–N271": 1.85, "Al182–N271": 1.88, "N271–H272": 1.05}}, {"eV_higher": 0.56, "net_spin_moment_mu_B": 0, "new_bonds_angstrom": {"Ga11–O264": 2.1, "Zn44–O104": 2.27, "Al149–N271": 1.82, "Al171–N271": 2.03, "Al179–N271": 1.89, "Al182–N271": 1.86, "O216–H272": 0.98}, "broken_bonds_angstrom": {"Zn44–O264": 2.43}}, {"eV_higher": 0.61, "net_spin_moment_mu_B": 0, "new_bonds_angstrom": {"Al149–N271": 1.83, "Al171–N271": 1.98, "Al179–N271": 2.0, "Al182–N271": 1.85, "O205–H272": 0.98}, "broken_bonds_angstrom": {"Al171–O205": 2.44}}]}}, "run_times": ["r²SCAN relaxation in our DFT code, 23 runs (269 to 271 atoms): 64 to 726 s each on 16 vCPUs (AMD EPYC, Intel Xeon).", "search of the defect's forms with the learned potential PET-MAD, 4 runs (269 to 271 atoms): 215 to 754 s each on 16 vCPUs (AMD EPYC, Intel Xeon).", "r²SCAN single point with a search for lower states in our DFT code, 4 runs (269 to 271 atoms): 129 to 232 s each on 16 vCPUs (AMD EPYC, Intel Xeon).", "r²SCAN rough single points on the proposed forms in our DFT code, 12 runs (269 to 271 atoms): 88 to 200 s each on 16 vCPUs (AMD EPYC).", "relaxations with a learned potential, and not DFT, 6 runs (269 to 271 atoms): 9 to 14 s each on one shared H100.", "HSE06 relaxation in our DFT code (270 atoms): 32 s on one H200.", "HSE06 single point with a search for lower states in our DFT code (270 atoms): 598 s on 32 vCPUs (AMD EPYC).", "HSE06 relaxation in our DFT code, 3 runs (269 to 271 atoms): 411 to 464 s each on 16 vCPUs (AMD EPYC).", "HSE06 relaxation in our DFT code, 6 runs (269 to 271 atoms): 23 to 60 s each on one H100.", "HSE06 single point with a search for lower states in our DFT code, 3 runs (269 to 271 atoms): 36 to 39 s each on one H200.", "HSE06 single point with a search for lower states in our DFT code, 6 runs (269 to 271 atoms): 40 to 138 s each on one H100.", "r²SCAN relaxation in our DFT code, 18 runs (270 to 271 atoms): 17 to 67 s each on one H100.", "r²SCAN single point with a search for lower states in our DFT code, 5 runs (271 atoms): 14 to 33 s each on one H100.", "HISS single point with a search for lower states in our DFT code, 4 runs (269 to 271 atoms): 59 to 68 s each on one H200.", "HISS single point with a search for lower states in our DFT code (270 atoms): 909 s on 32 vCPUs (Intel Xeon).", "TASK single point with a search for lower states in our DFT code, 4 runs (269 to 270 atoms): 136 to 293 s each on 16 vCPUs (AMD EPYC).", "HISS single point with a search for lower states in our DFT code, 5 runs (271 atoms): 59 to 167 s each on one H100.", "TASK single point with a search for lower states in our DFT code, 6 runs (271 atoms): 15 to 39 s each on one H100.", "r²SCAN displacements of hydrogen in our DFT code (271 atoms): 309 s on 16 vCPUs (AMD EPYC)."]}